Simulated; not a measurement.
{"formula": "V6CoRh", "space_group": "Pm-3", "property": "orbital make-up of the electronic states", "method": {"name": "r²SCAN, with Löwdin's projections of the states", "program": "our DFT code", "known_error": "In our tests on 61 crystals, our DFT code and VASP agreed within 0.05 eV on a centre and 1 point on a share nine times in ten, but another choice of orbitals often changes a share by 10 to 60% of itself, and typically moves a centre by 0.1 eV, or by 0.3 for an early metal's d and 0.7 for a metal's p."}, "notes": ["Our DFT code projects the states on free atoms' orbitals, made orthogonal by Löwdin's method, and our own script averages over energy, so counts and shares are approximate.", "A shell's centre is the mean energy of the middle 80% of its filled states, over all its element's atoms, and its marks are the means around their 10% and 90% points. Its count includes its share of the bonds, so a formally empty shell has one too.", "Energies are from the Fermi level, and states are counted down to −12 eV, or −17 for V 3d. A shell may have gaps between its marks, so its centre is a mean and needn't be a level. Weight in a distant band can pull a mark far out, and the centre too.", "Densities of states are of both spins, and are converged to about 5%, except beside narrow peaks and in dips. Those at the Fermi level are averaged over about 0.1 eV, so beside a steep edge they take in its tail.", "The rest of the states lies in shells that aren't named, such as most elements' outer s, or in no orbital, as between the atoms. Most metals' empty p shells aren't projected on, so their neighbours' counts and shares take in part of that weight.", "The remaining notes are on the crystal's structure and ground state.", "r²SCAN puts the magnetic metals Cr, Fe and Co too low in energy beside many of their compounds, so one that has been made can seem unstable, most of all where that element is among its competing phases."], "caution": "The crystal's structure or ground state is in some doubt; see the notes after the results.", "values": {"filled_shells": {"V 3d": {"electrons_per_atom": 4.0, "centre_eV": -1.87, "lower_mark_eV": -4.1, "upper_mark_eV": -0.6}, "Co 3d": {"electrons_per_atom": 7.8, "centre_eV": -2.33, "lower_mark_eV": -3.4, "upper_mark_eV": -0.9}, "Rh 4d": {"electrons_per_atom": 8.2, "centre_eV": -3.91, "lower_mark_eV": -4.7, "upper_mark_eV": -2.0}}, "states_at_the_fermi_level_per_eV_per_atom": 0.57, "mean_states_per_eV_per_atom_in_ranges_from_the_fermi_level": {"−1.5 to 0 eV": 1.21, "−0.3 to 0 eV": 0.59, "0 to 0.3 eV": 0.97, "0 to 1.5 eV": 1.11}, "shares_at_the_fermi_level_percent": {"V 3d": 74, "Co 3d": 14, "Rh 4d": 4, "the rest": 8}, "states_at_the_fermi_level_per_eV_per_atom_of_its_element": {"V 3d": 0.56, "Co 3d": 0.63, "Rh 4d": 0.17}}, "structure": {"cell": {"a": 4.686}, "sites": [["V", "6f", 0.2458, 0, 0.5], ["Co", "1a", 0, 0, 0], ["Rh", "1b", 0.5, 0.5, 0.5]], "relaxed_in": "r²SCAN", "starting_structure": "a calculated one from the Materials Project"}, "ground_state": {"method": "r²SCAN", "program": "our DFT code", "energy_above_hull_meV_per_atom": 11, "magnetic_order": "antiferromagnetic", "kind_of_order_is_decided_in_this_method": false}, "notes_on_the_results": {"notes": ["Within 1.5 eV of the Fermi level the density of states, per eV and atom and averaged over about 0.1 eV, is highest (2.06) at the lower end of that range. Within 1.5 eV of the Fermi level it is lowest (0.50) at −0.10 eV.", "The remaining notes are on the crystal's structure and ground state.", "The magnetic order is undecided, since the lowest states are too close to rank with confidence. Only some starts reach its moments, and DFT often gives such a metal moments that the real one lacks, so this one's may not be real."]}, "run_times": {"this_property": ["Our DFT code, r²SCAN single point with density of states, 2 runs (16 atoms, 288 k-points, 1,400-point k-mesh for the density of states, spin-polarised): 85 s to 1.9 min each on 16 vCPUs (AMD EPYC)."]}}